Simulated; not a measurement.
{"formula": "CaSi2", "space_group": "I4_1/amd", "property": "Seebeck coefficient against doping and temperature", "of": {"carriers": "electrons"}, "method": {"name": "Boltzmann equation at a constant relaxation time, on r²SCAN's bands with spin–orbit coupling", "program": "The DFT code and BoltzTraP2 26.3.1", "known_error": "In our tests on six undoped semimetals at 300 K, it had the wrong sign in four, and missed the measured coefficients by 9 to 177 μV/K. In later tests with the DFT code on ScAs and WSi₂, whose bands overlap by over 1 eV, it had the right signs, and missed their small coefficients by up to 7 μV/K. Our only test on a doped crystal whose bands overlap by over 0.1 eV in r²SCAN was Cu₃SbSe₄, which is really a semiconductor, and there it missed measured coefficients by up to 340 μV/K."}, "notes": ["Each mass is that of one parabolic band with as many electrons and the same conductivity or Seebeck coefficient. Those are of the electrons alone, and count the undoped crystal's own among them.", "The values without an axis are for grains of all orientations side by side.", "While one sign of carrier conducts, the coefficient depends on how the relaxation time changes with energy, and not on its length. The second set of values has scattering in proportion to the density of states, which in doped crystals missed measurements by more, nearly always falling short, and sometimes had the wrong sign. Among undoped semimetals it had the measured sign in CoSi, NbP, NbAs, TaAs and ScAs, but on r²SCAN's bands not in Fe₂VAl.", "Doping only moves the Fermi level in the static crystal's bands, which is crude at 10²¹ per cm³. Phonon drag and polarons are left out, and whether the crystal can be so doped or so heated isn't calculated.", "The remaining notes are on the crystal's structure and ground state.", "A real form can lie above another if it is made at high pressure or temperature. DFT can also misrank two forms, as r²SCAN puts rutile above anatase, and hcp Co above bcc."], "caution": "Some of these results are doubtful; see the notes after them.", "structure": {"origin_choice": 2, "cell": {"a": 4.261, "c": 13.516}, "sites": [["Ca", "4a", 0, 0.75, 0.125], ["Si", "8e", 0, 0.25, 0.2902]], "relaxed_in": "r²SCAN", "starting_structure": "a calculated one from the Materials Project"}, "values": {"seebeck_coefficient_microvolt_per_K": null}, "ground_state": {"method": "r²SCAN", "program": "dft", "energy_above_hull_meV_per_atom": 24, "magnetic_order": "none"}, "notes_on_the_results": {"notes": ["The interpolation misses further points by about 16 meV, which is more than our check allows. So the figures are only a guide, and aren't counted as this crystal's values.", "The undoped crystal's own electrons and holes change the coefficient by 10 μV/K or more up to 10²¹ per cm³ at 300 K, up to 10²¹ at 600 K and up to 10²¹ at 900 K, and the second set's often at heavier doping and lower temperature too. Those values hang on the overlap, and on giving electrons and holes the same relaxation time. r²SCAN can close a real gap.", "The bands have an overlap of 1.20 eV, against an overlap of 1.14 eV without spin–orbit coupling. A narrow gap or an overlap can change much with the method, and these results with it.", "Within 0.3 eV of their bottom, the conduction bands have minima at a point near k = (0.34, 0, 0.99) (4 valleys). Here k is in the reciprocal axes of the conventional cell. Valleys with a barrier of under 15 meV between them count as one.", "BoltzTraP2 interpolated the bands from 697 k-points that symmetry leaves distinct, and misses further points in and around the overlap by about 16 meV.", "If the real crystal has a gap, even HSE06 may leave it too narrow or closed, since the structure was relaxed without one, which can move the bonds that set it.", "The undoped values hang on the overlap, and the coefficient above all on the assumption that electrons and holes have the same relaxation time.", "The highest power factor is sought among the dopings of 10¹⁷ to 10²¹ per cm³ that give the coefficient the carriers' own sign, and leave the Fermi level within 0.5 eV of the overlap. At 600 and 900 K it is still rising at one of those limits. At 300, 600 and 900 K its coefficient is under 100 μV/K in size, so the carriers' own conduction of heat would leave a poor thermoelectric.", "The remaining notes are on the crystal's structure and ground state.", "The crystal lies 24 meV per atom above another structure of this formula, one from the Materials Project in space group R-3m."]}, "run_times": {"this_property": ["r²SCAN+SOC single point with band energies, 4 runs (6 atoms, 400 k-points): from 6 s (bands at 260 k-points) to 8 s (bands at 38 k-points) on 16 vCPUs, summing to 28 s.", "BoltzTraP2, band interpolation and Boltzmann transport (6 atoms, 8 bands, 697 irreducible k-points): 26 s on 4 vCPUs (AMD EPYC).", "BoltzTraP2, band interpolation and search for valleys (6 atoms, 8 bands, 697 irreducible k-points): 19 s on 4 vCPUs (AMD EPYC).", "Together these used 10 vCPU-minutes."]}}